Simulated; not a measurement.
{"material": "amorphous SiSnO₄ on GaN", "family": "amorphous insulators on GaN and silicon carbide", "design": {"channel": "GaN", "host": "Sn", "guest": "Si", "share": 0.5, "nitrogen": 0}, "what": "band alignment of amorphous SiSnO₄ on GaN(0001)", "method": "The line-up is the mean of 10 stacks in r²SCAN, and the insulator's edges are the median of 6 vibrating cells in dielectric-dependent PBE0. All were quenched with the learned potential PET-MAD. The channel's edges are HSE06's, with spin–orbit coupling. The code is our DFT code, but for the channel's lattice and spin–orbit shift and the permittivity, which are VASP's. The interfaces are abrupt, with no interlayer. A stack has a gap if r²SCAN gives it over 0.3 eV at its one k-point. The others are averaged in, and the barriers are unsound if they are the majority. The optical permittivity is from r²SCAN in VASP.", "check_against_measurements": {"summary": "Barriers for holes were compared with 18 photoemission values from three groups, mostly of simple oxides on GaN. A change of insulator within one group's values was 0.63 eV off, against 1.03 eV for predicting no change, but among the metal oxides alone it was hardly better than predicting no change. Barriers for electrons failed the same check (1.6 eV off, no better than no change), and oxynitrides, the interface's own dipole and the other properties are unchecked.", "properties": {"barrier for holes": {"bar": "missed, with an error in a change of 0.63 eV, where 0.5 was allowed and predicting no change gives 1.03", "least_change_taken_as_resolved": "0.65 eV"}}, "failed": {"barrier for electrons": "an error in a change of 1.63 eV, against a bar of 0.50 and 1.60 for predicting no change"}}, "caveats": ["The hybrid's gaps of these glasses can miss those of real films by about 2 eV either way. Silica's is 9.9 eV against a measured 8.9 (Afanas'ev and Stesmans, 2000), and MgO's barriers on GaN are 2.3 eV for holes and 0.1 for electrons, against a measured 1.2 and 2.8 (Supardan and colleagues, 2019)."], "caution": "Some of these results are doubtful; see the notes after them.", "against_photoemission": "This very pair wasn't compared. In the check's SiO₂ on GaN, the barrier for holes is within 0.1 eV of the median of 2 series of measurements (whose values span 1.2 eV). This design may miss by another amount.", "percent_of_stacks_with_a_gap": 100.0, "channel_gap_ev": 3.154, "values": {"electron_barrier_ev": 0.363, "hole_barrier_ev": 2.041, "insulator_gap_ev": 5.558, "density_g_cm3": 3.737, "optical_permittivity": 2.69}, "standard_errors_of_sampling": {"electron_barrier_ev": 0.196, "hole_barrier_ev": 0.198, "insulator_gap_ev": 0.043, "density_g_cm3": 0.04, "optical_permittivity": 0.03}, "definitions": "The barrier for holes is the channel's valence edge less the insulator's, and that for electrons is the insulator's conduction edge less the channel's. By our own rule, the glass's valence edge passes over one filled level for every 20 anions, which in oxides usually puts it 0.2 to 0.7 eV under the highest, and with nitrogen can put it further. Its conduction edge passes over up to as many empty levels that are spread over fewer than ten atoms.", "notes_on_the_results": {"known_limit": "Against 12 measured cases on GaN and SiC, ten of this method's conduction edges were within about 0.8 eV, as often high as low. MgO's was about 3 eV too low, and that of an oxide of Al and Ti 1.5 eV too high. So a change in the barrier for electrons between insulators was no better than predicting none. "}, "run_times": ["r²SCAN and HSE06 on the channel's crystal in our DFT code (4 atoms): 11 s on 16 vCPUs (Intel Xeon).", "melt, quench and vibrations of the glass with PET-MAD, 6 runs (114 atoms): 2,376 to 2,597 s each on 4 vCPUs (AMD EPYC).", "r²SCAN relaxation of the glass in our DFT code, 6 runs (114 atoms): 171 to 1,532 s each on 16 vCPUs (AMD EPYC, Intel Xeon).", "levels of the glass in our DFT code, once with HSE06 and twice with dielectric-dependent PBE0, 6 runs (114 atoms): 334 to 746 s each on 16 vCPUs (AMD EPYC, Intel Xeon).", "melt and quench of the insulator on the channel with PET-MAD, 10 runs (297 atoms): 1,121 to 2,163 s each on 16 vCPUs (AMD EPYC, Intel Xeon).", "r²SCAN relaxation of the stack in our DFT code, 10 runs (387 atoms): 401 to 1,126 s each on 16 vCPUs (AMD EPYC, Intel Xeon)."]}